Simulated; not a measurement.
{"defect": "a vacancy of O", "place": "8.5 Å from the electrode's outer plane at interface 1, in the amorphous SiO₂", "stack": "amorphous SiO₂ between Pt(111) electrodes", "series": ["A vacancy of O, in a stack of amorphous SiO₂ between Pt(111) electrodes, by its depth"], "model": "The clean cell has 189 atoms and an area of 101 Å², with sides of 10.0 and 10.0 Å. It repeats the electrode and the oxide with no vacuum, so it's a shorted capacitor with two interfaces, whose outer planes of metal are 21.1 Å apart. The electrode is 5 atomic planes of fcc Pt(111). It has r²SCAN's lattice. The oxide has its exact formula, with no further oxygen for the electrode. The learned potential PET-MAD melted the oxide and cooled it over 19 ps to its bulk's density, with springs that kept the electrode whole, the silica fully bonded and the layers from mixing. r²SCAN took the lowest of 2 such stacks, tried 28 local disturbances on it (none of the last round lowered it by over 0.06 eV), and relaxed its atoms and period. It is one model, and a real interface has many structures. A barrier comes from a straight line through the oxide's inner potentials, extended towards the metal, though in a glass they can bend. ", "method": "Plane-wave PAW DFT, with waves that fade out about a cutoff of 510 eV and end at 561, a shifted 2×2×1 k-mesh and 0.2 eV of Gaussian smearing, extrapolated to none. The meta-GGA r²SCAN and the screened hybrid HSE06 each relaxed all the atoms, and the meta-GGA LAK is a single point on r²SCAN's structures. Each functional's last run had a search for lower electronic states, and a free spin unless a note says otherwise. A hybrid gives the oxide the widest gap of these, and is the least suited to the metal. The learned potential PET-MAD relaxed 15 starts at this site. r²SCAN relaxed 4 of the resulting forms and the unrelaxed site, and then the lowest with its ions moved as for a higher and a lower charge. HSE06 began from r²SCAN's lowest, from any near rival of another charge, from the unrelaxed site, and with those moves if a level lay near the Fermi level. Before r²SCAN's lowest form was chosen, another learned potential relaxed 64 distortions of the best so far, which gave no new form to try. The lattice is the clean stack's. Every formation energy includes r²SCAN's step to a 4×4×1 mesh, which is −0.02 eV. The oxide's band edges are its bulk's in the same functional, lined up by the potential at its inner atoms. A glass's lie in the tails of its bands. The cell is neutral, so any charge on the defect comes from the electrodes, whose Fermi level sets it. Every value is for this cell's 9.9 × 10¹³ defects per cm², with no correction to a lone defect. Inside the oxide that density favours smaller charges, lowers a positive defect's levels and raises a negative one's. No value has vibrations or temperature.", "known_errors": "Against 10 measured barriers for electrons, in stacks with stoichiometric interfaces, HSE06 was 1.34 eV off on average (42% of their size), mostly too low. That failed our check, as it did no better between like cases than predicting no change. Against 8 measured barriers for electrons, in stacks with oxidised interfaces, HSE06 was 0.80 eV off on average (25% of their size), mostly too low. That failed our check, as it did no better between like cases than predicting no change. A defect's shift of the barrier had the measured sign in 9 of 9 cases in HSE06, as a median over sites, though 7 of those medians were under 0.1 eV. No formation energy or size of a shift was checked. Where this model's barriers differ from a real gate's, a defect inside the oxide can take another charge there, and its energy differs by about its charge times that. In r²SCAN, doubling the cell's area (at one k-point) lowered the formation energies of charged defects inside the oxide by 0.07 to 0.21 eV in HfO₂ (four cases, averaging 3.5% of their mean size) and by 0.4 to 0.5 eV in SiO₂ (three, 23%). It moved two in amorphous Al₂O₃ by −0.1 and +0.7 eV, the second of which had rebuilt the small cell's glass, and two at an interface by up to 0.06 eV. A harder search, from other random starts, agreed within 0.02 eV in 22 of 23 sampled cases, and lowered one O vacancy in a glass by 1.4 eV (23%). Both used only PET-MAD. Further starts from another learned potential lowered 5 of 50 cases by over 0.1 eV, by a median of 0.4 eV (19%) and up to 4.8, and the method says whether this case had those. No search annealed, so a lower form can still be missed, above all in a glass.", "notes": ["In r²SCAN the bonding also changed over 5 Å from the defect (Pt2–O132, Pt5–O186 and Pt69–O137), which is particular to this model, and the bands' shifts include that dipole. Atoms there moved by up to 0.8 Å, so in another cell the energy could differ by half an eV or more.", "With a free spin HSE06 makes a false magnet of this electrode (0.54 μB on its average atom), so its values here have no spin.", "With a free spin LAK makes a false magnet of this electrode (0.50 μB on its average atom), so its values here have no spin."], "conventions": "A formation energy exchanges atoms with O₂ molecules. Edges and peaks count from the Fermi level, and the near atoms' places from the defect, with z rising through the oxide from interface 1 to 2. The barrier runs from the Fermi level to the oxide's conduction edge, and HSE06's is for its own relaxed stack. The bands' shift fades towards a far electrode because the two are shorted. A peak is one in the density of Kohn–Sham states on the oxide's atoms near the defect, between −5 and +2.8 eV, and isn't a charge transition level. An orbital of both spins that lay wholly on those atoms would count as two states. The defect's charge state counts from the clean site, and is inferred from the count of electrons, the spin and the electrode's gain of Bader electrons, where those agree. Other charge states are given if they were found within 0.7 eV in r²SCAN, or 0.35 in HSE06. The electrode's gain is a tenth to four fifths of the charge, since the oxide's polarisation offsets part of it, and its outer layer can take part. The energy of moving this site's O atom elsewhere is the vacancy's formation energy plus that of the O in its new place, in a separate cell with r²SCAN's structure, so the two don't interact. A negative scavenging energy means that the electrode's interior would take it. An O that is added at the interface often takes another's site and pushes that one along it or into the oxide, so its energy depends on this model's structure.", "the_site_in_the_clean_stack_in_r²SCAN": [{"atom": "O91", "bonds_angstrom": ["Si 1.60", "Si 1.61"], "bader_charge": -1.67}], "formation_energy_eV": {"HSE06": 5.37, "LAK": 5.1, "r²SCAN": 5.32}, "inferred_charge_state": {"HSE06": "0", "LAK": "0", "r²SCAN": "0"}, "scavenging_energies_eV": {"between the electrode's inner atoms": {"HSE06": 6.05, "LAK": 5.64, "r²SCAN": 6.08}}, "moving_its_O_to_the_nearer_interface_eV": {"HSE06": 3.96, "LAK": 3.51, "r²SCAN": 3.63}, "electron_barrier_of_the_clean_interface_eV": {"HSE06": 3.86, "LAK": 3.2, "r²SCAN": 3.5}, "agreement_of_the_functionals": {"formation_energy": "the same sign in all, with a spread of 0.27 eV, or 5% of its mean size"}, "relaxed_structure": {"HSE06": {"bonds_angstrom": {"Si144": {"O131": 1.63, "O101": 1.65, "O84": 1.66, "Si115": 2.4}, "Si115": {"O187": 1.62, "O78": 1.63, "O123": 1.63, "Si144": 2.4}}, "distances_across_the_vacancy_angstrom": {"Si144–Si115": {"now": 2.4, "clean": 3.01}}, "new_bonds_between_host_atoms_angstrom": {"Si115–Si144": 2.4}, "largest_move_of_a_host_atom_angstrom": {"within 5 Å": 0.37, "beyond": 0.36}, "near_atoms_angstrom": {"Si115": [-1.16, -0.6, -0.31], "Si144": [0.29, 0.54, 1.23], "O187": [-1.18, -0.32, -1.9], "O131": [0.97, 1.98, 0.91], "O123": [-1.0, -2.2, -0.03], "O84": [1.47, -0.37, 1.98], "O78": [-2.63, -0.11, 0.19], "O101": [-0.88, 0.81, 2.37], "O97": [1.65, 0.84, -2.79], "O80": [0.63, 3.07, -1.84], "Si150": [1.99, 2.33, -2.29], "O175": [2.42, -1.72, -2.45], "O163": [3.05, 2.11, -1.08], "Si104": [-2.04, -0.68, -3.24], "Si127": [-0.49, 0.37, 3.87], "Si130": [1.42, 3.4, 1.54], "Si145": [2.17, 0.09, 3.4]}}, "r²SCAN": {"bonds_angstrom": {"Si144": {"O131": 1.63, "O101": 1.65, "O84": 1.66, "Si115": 2.38}, "Si115": {"O187": 1.62, "O123": 1.63, "O78": 1.63, "Si144": 2.38}}, "distances_across_the_vacancy_angstrom": {"Si144–Si115": {"now": 2.38, "clean": 2.97}}, "new_bonds_between_host_atoms_angstrom": {"Pt2–O132": 2.18, "Si115–Si144": 2.38}, "broken_bonds_angstrom": {"Pt5–O186": 2.97, "Pt69–O137": 2.77}, "largest_move_of_a_host_atom_angstrom": {"within 5 Å": 0.46, "beyond": 0.76}}}, "other_minima_without_the_electronic_search": {"HSE06": [{"eV_higher": 0.1}], "r²SCAN": [{"eV_higher": 0.11}]}, "electrons": {"HSE06": {"oxide_edges_nearest_the_defect_in_the_clean_stack_eV": {"valence": -3.61, "conduction": 3.86}, "those_edges_as_the_layer_of_defects_shifts_them_eV": {"valence": -3.61, "conduction": 3.87}, "peaks_that_it_adds_in_that_gap": [{"eV": -3.18, "state": "filled", "states_on_the_near_atoms": 1.6, "mostly_on": ["Si144", "Si115", "O101"]}], "bader_electrons_gained_by_the_electrode": -0.01, "bader_charges": {"Si144": 2.48, "Si115": 2.57}, "their_changes_from_the_clean_stack": {"Si144": -0.86, "Si115": -0.78}, "shift_of_the_oxide's_bands_eV_by_distance_from_that_interface": {"4 Å": 0.0, "7 Å": 0.0, "11 Å": 0.03, "14 Å": 0.04, "17 Å": 0.04}}, "LAK": {"oxide_edges_nearest_the_defect_in_the_clean_stack_eV": {"valence": -2.95, "conduction": 3.26}, "those_edges_as_the_layer_of_defects_shifts_them_eV": {"valence": -2.91, "conduction": 3.31}, "peaks_that_it_adds_in_that_gap": [{"eV": -2.67, "state": "filled", "states_on_the_near_atoms": 1.3, "mostly_on": ["O101", "Si144", "Si115"]}], "bader_electrons_gained_by_the_electrode": -0.05, "bader_charges": {"Si144": 2.5, "Si115": 2.61}, "their_changes_from_the_clean_stack": {"Si144": -0.89, "Si115": -0.79}, "shift_of_the_oxide's_bands_eV_by_distance_from_that_interface": {"4 Å": 0.05, "7 Å": 0.05, "11 Å": 0.04, "14 Å": 0.04, "17 Å": -0.02}}, "r²SCAN": {"oxide_edges_nearest_the_defect_in_the_clean_stack_eV": {"valence": -2.79, "conduction": 3.57}, "those_edges_as_the_layer_of_defects_shifts_them_eV": {"valence": -2.75, "conduction": 3.62}, "peaks_that_it_adds_in_that_gap": [{"eV": -2.49, "state": "filled", "states_on_the_near_atoms": 1.3, "mostly_on": ["Si144", "Si115", "O101"]}], "bader_electrons_gained_by_the_electrode": -0.05, "bader_charges": {"Si144": 2.48, "Si115": 2.58}, "their_changes_from_the_clean_stack": {"Si144": -0.88, "Si115": -0.79}, "spin_on_the_near_atoms_muB": 0.0, "shift_of_the_oxide's_bands_eV_by_distance_from_that_interface": {"4 Å": 0.05, "7 Å": 0.05, "11 Å": 0.03, "14 Å": 0.03, "17 Å": -0.02}}}, "run_times": ["search of the defect's forms with the learned potential PET-MAD, 3 runs (188 to 190 atoms): 168 to 265 s each on 16 vCPUs (AMD EPYC, Intel Xeon).", "relaxation with r²SCAN, 23 runs (188 to 190 atoms): 81 to 2,089 s each on 16 vCPUs (AMD EPYC, AMD EPYC 9755, Intel Xeon, Intel Xeon 6975P-C, Intel Xeon Platinum 8488C).", "single point with r²SCAN, 4 runs (188 to 190 atoms): 661 to 1,710 s each on 16 vCPUs (AMD EPYC, AMD EPYC 9R45, Intel Xeon 6975P-C).", "relaxations with a learned potential, and not DFT, 3 runs (188 to 190 atoms): 5 to 11 s each on one shared H100.", "single point with r²SCAN, 3 runs (188 to 190 atoms): 101 to 286 s each on 32 vCPUs (AMD EPYC, Intel Xeon).", "single point with HSE06, 3 runs (189 to 190 atoms): 49 to 254 s each on one H200.", "relaxation with HSE06 (189 atoms): 1,045 s on 32 vCPUs (Intel Xeon).", "single point with HSE06, 3 runs (188 to 190 atoms): 49 to 51 s each on one H100.", "relaxation with HSE06, 3 runs (188 to 189 atoms): 23 to 25 s each on one H100.", "single point with LAK, 4 runs (188 to 190 atoms): 237 to 2,340 s each on 16 vCPUs (AMD EPYC, Intel Xeon).", "survey of an interstitial's places with the learned potential PET-MAD, 2 runs (190 atoms): 55 to 112 s each on 16 vCPUs (AMD EPYC, Intel Xeon).", "single point with PBEsol, 2 runs (189 to 190 atoms): 402 to 429 s each on 16 vCPUs (AMD EPYC).", "single point with r²SCAN (190 atoms): 12 s on one H100.", "single point with LAK (190 atoms): 20 s on one H100.", "single point with PBEsol (190 atoms): 22 s on one H100.", "relaxation with r²SCAN (189 atoms): 16 s on one H100."]}